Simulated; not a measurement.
{"formula": "PbSe", "space_group": "Fm-3m", "property": "point defect", "of": {"defect": "Bi on Pb's site"}, "method": {"name": "r²SCAN+rVV10 supercell at one k-point, searched from several starting structures in PBEsol, corrected for its size, and set against HSE06's band edges", "program": "VASP 6.6.1, with our DFT code for the band edges and the permittivity, and pydefect 0.10.1 for the correction", "known_error": "Twenty donors' levels were 0.15 eV from measured ones on average, but the seven deeper than 0.1 eV were 0.4 off and the worst 1.4; formation energies were 0.5 eV off for Schottky and Frenkel pairs, nearly all in halides, and a like calculation of neutral oxygen vacancies was 0.8 eV off."}, "notes": ["Charges from +1 to −1 were calculated, in a supercell of 54 atoms whose images lie 13.0 Å apart. There, at one mean-value k-point, away from Γ, VASP relaxed nine defect structures with PBEsol, and then, with r²SCAN+rVV10, the best at each charge that the defect held. A relaxation stops, often at its first step in the second functional, once it is predicted to gain under 4 meV more in the first or 8 meV in the second, and that gain is counted. One that runs out of steps may have up to 50 meV left. The size correction (after Kumagai and Oba) uses a static permittivity of over 200.", "Only the nearest neighbours are listed, so longer bonds may be left out.", "The remaining notes are on the crystal's structure and ground state.", "Without spin–orbit coupling, the gap in r²SCAN+rVV10 of a compound of Pb, Bi or Po can be far wider than the real one, as it is in PbTe and Bi₂Te₃.", "With spin–orbit coupling a gap in r²SCAN+rVV10 is usually too narrow, so it needn't be nearer the real one than the gap without."], "structure": {"cell": {"a": 6.14}, "sites": [["Pb", "4a", 0, 0, 0], ["Se", "4b", 0.5, 0.5, 0.5]], "relaxed_in": "r²SCAN+rVV10", "starting_structure": "a calculated one from the Materials Project"}, "values": {"host_band_gap_eV": 0.72, "stable_charges": [1, 0], "further_charges_may_be_stable": true, "transition_levels": [{"charges": "+1/0", "above_valence_band_eV": 0.72, "below_conduction_band_eV": 0.0, "kind": "shallow donor"}], "formation_energy_with_fermi_level_at_valence_band_top_eV": {"+1": -0.37, "0": 0.35}, "formation_energy_with_fermi_level_in_mid_gap_eV": -0.01, "growth_for_these_energies": {"favours_the_defect": "most", "chemical_potentials_from_elements_at_0_K_eV": {"Bi": 0.0, "Pb": -0.61}, "in_equilibrium_with": ["elemental Bi", "solid Bi₂Se₃ from the Materials Project"]}}, "ground_state": {"method": "r²SCAN+rVV10", "program": "our DFT code", "energy_above_hull_meV_per_atom": 0, "magnetic_order": "none"}, "notes_on_the_results": {"notes": ["Aligned by the mean electrostatic potential, HSE06's valence-band top lies 0.11 eV below r²SCAN+rVV10's, and its conduction-band bottom 0.04 eV above r²SCAN+rVV10's, whose gap is 0.57 eV with the supercell's settings. Spin–orbit coupling is left out, and may narrow that gap by up to about 1 eV. Unless it is said below, a deep level stays put while those edges move, so its depth changes by that edge's shift.", "The level (+1/0) is shallow: no deeper state of its electron was found by a search that began in PBEsol, and a hydrogen-like model with a calculated band mass of 0.17 free-electron masses binds it by under 0.01 eV.", "At a charge of +1, it has 6 Se at 2.95 to 2.98 Å, where Pb had 6 Se at 3.07 Å.", "Spin–orbit coupling is left out, and could move a level in the 6p shell of Bi by half an eV or more, though hardly one in its 6s shell. At a charge of −1 the extra electrons spread widely from each of the search's usual starting structures that settled in PBEsol, whose conduction band lies too low. So three distorted starting structures were relaxed again at a k-point where that band lies 0.86 eV higher. None gave a settled structure with those electrons localised in the gap. A DX centre isn't ruled out.", "With the Fermi level less than 0.37 eV above the valence-band top its energy is below zero, so it would form until it had pushed the Fermi level back.", "The remaining notes are on the crystal's structure and ground state.", "The crystal's relaxation began in space group Pnma with 8 atoms in the primitive cell, and ended within 0.03 Å of the higher symmetry of space group Fm-3m.", "An estimate puts this formula's other structure higher. It rests on a stored DFT result in our DFT code's r²SCAN+rVV10."]}, "run_times": {"this_property": ["Our DFT code, r²SCAN single point, 2 runs (2 atoms): 3 s (6×6×6 k-mesh) and 4 s (9×9×9 k-mesh) on 4 vCPUs (AMD EPYC).", "Our DFT code, r²SCAN single point with band energies, 3 runs (2 atoms, 7×7×7 k-mesh): from 3 s (bands at 73 k-points) to 4 s (bands at 4 k-points) on 4 vCPUs (AMD EPYC), summing to 10 s.", "Our DFT code, HSE06 single point (2 atoms, 6×6×6 k-mesh): 6 s on 16 vCPUs (AMD EPYC).", "Our DFT code, r²SCAN DFPT Γ-point phonons, permittivity and Born charges with their ground state (2 atoms, 9×9×9 k-mesh, further k-points of its own for the field's response): 20 s on 4 vCPUs (AMD EPYC).", "Our DFT code, r²SCAN DFPT Γ-point phonons with their ground state (2 atoms, 14×14×14 k-mesh): 7 s on 16 vCPUs (AMD EPYC).", "pydefect, finite-size charge corrections, 8 runs: 2 s each on 4 vCPUs (AMD EPYC), summing to 16 s.", "Its runs, timed or not, include those on the perfect crystal, and any on an element, but not those behind its hull of competing phases."]}}